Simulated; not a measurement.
{"series": "H₂S splitting across the bonds of amorphous HfSiO₄", "what_changes": "the bond", "about": "These values are gathered from the members' own records, and the series may have further members that aren't given here. A pair of members is compared in the methods that have both. The methods disagree on it if two put it in opposite orders, each by more than any stated margin, and it's otherwise too close to tell if one is within that margin. Signs are counted likewise. A percentage is null where the mean size is within the margin. Agreement between methods doesn't show that they're right.", "quantities": [{"quantity": "the lowest top over the free gas, in eV", "methods_and_checks": ["Plane-wave PAW DFT in VASP 6.6.1, at Γ, in periodic amorphous cells with no surface, which a learned potential quenched or annealed and DFT relaxed. The learned potential PET-MAD searched the bonds, and r²SCAN+rVV10 repeated a few. The other methods are single points at its structures. A molecule H–Y splits across a bond M–X, to give M–Y and X–H. It reacts, with no second one to help it, and energies have no zero-point term. A top is a path's highest saddle, and its barrier counts from the lowest minimum found before it, inside the film. A lowest value is among the few bonds that DFT repeated, and a typical one is a mean over about three near the potential's median. Energies over the free gas include the strain of making room in a cell of fixed volume, which a surface would spare, and which can outweigh the bonds' own energies in a dense film or for a large molecule. At a metal, Y usually ends among several cations, of which M is only one and needn't be the nearest, so a film's different bonds can give much the same products. In a silicate X may have no second Si, so that the reaction there cuts no bridge between two Si. These reactions missed our thin check against measurements: the lowest energies of reaction were about 1.1 eV (530%) too low, the measured ones lay between our lowest and typical ones, and one of three orders was wrong. In small molecules all four functionals put such tops about 0.2 eV (15%) under CCSD(T)'s, so their agreement doesn't bound the error. A typical value is also unsure by about 0.2 eV (11 to 27%), from the choice of bonds. In films with a metal, a harder search moved values by up to 0.4 eV (about half their size), and a large molecule's typical ones by far more."], "members": [{"member": "Hf–O", "note": "M and X stay bonded. The path's own end is only 0.15 eV under its top, so the way on to the products' lowest form may pass higher.", "r²SCAN+rVV10": -0.35, "r²SCAN": 0.06, "rev-vdW-DF2": -0.13, "PBE0-D3(BJ)": -0.37}, {"member": "Si–O", "note": "Of the 6 bonds studied, the molecule splits at another bond first at 2. M and X stay bonded. The path's stretches weren't all joined by saddles' own descents, so it may have a further hump.", "r²SCAN+rVV10": 0.08, "r²SCAN": 0.48, "rev-vdW-DF2": 0.09, "PBE0-D3(BJ)": 0.18}], "agreement": {"margin": 0.1, "all methods": {"on_each_member's_sign": {"agree": 0, "disagree": 0, "too_close_to_tell": 2}, "on_each_pair's_order": {"agree": 1, "disagree": 0}}, "r²SCAN against r²SCAN+rVV10": {"on_each_member's_sign": {"agree": 0, "disagree": 0, "too_close_to_tell": 2}, "on_each_pair's_order": {"agree": 1, "disagree": 0}, "mean_difference": 0.405, "mean_absolute_difference_as_percent_of_the_mean_size": 188.4, "mean_absolute_difference_in_changes_between_members_as_percent_of_their_mean_size": 2.3}, "rev-vdW-DF2 against r²SCAN+rVV10": {"on_each_member's_sign": {"agree": 1, "disagree": 0, "too_close_to_tell": 1}, "on_each_pair's_order": {"agree": 1, "disagree": 0}, "mean_difference": 0.115, "mean_absolute_difference_as_percent_of_the_mean_size": 53.5, "mean_absolute_difference_in_changes_between_members_as_percent_of_their_mean_size": 48.8}, "PBE0-D3(BJ) against r²SCAN+rVV10": {"on_each_member's_sign": {"agree": 1, "disagree": 0, "too_close_to_tell": 1}, "on_each_pair's_order": {"agree": 1, "disagree": 0}, "mean_difference": 0.04, "mean_absolute_difference_as_percent_of_the_mean_size": 27.9, "mean_absolute_difference_in_changes_between_members_as_percent_of_their_mean_size": 27.9}}}, {"quantity": "the barrier at the bond with the lowest top, in eV", "methods_and_checks": ["Plane-wave PAW DFT in VASP 6.6.1, at Γ, in periodic amorphous cells with no surface, which a learned potential quenched or annealed and DFT relaxed. The learned potential PET-MAD searched the bonds, and r²SCAN+rVV10 repeated a few. The other methods are single points at its structures. A molecule H–Y splits across a bond M–X, to give M–Y and X–H. It reacts, with no second one to help it, and energies have no zero-point term. A top is a path's highest saddle, and its barrier counts from the lowest minimum found before it, inside the film. A lowest value is among the few bonds that DFT repeated, and a typical one is a mean over about three near the potential's median. Energies over the free gas include the strain of making room in a cell of fixed volume, which a surface would spare, and which can outweigh the bonds' own energies in a dense film or for a large molecule. At a metal, Y usually ends among several cations, of which M is only one and needn't be the nearest, so a film's different bonds can give much the same products. In a silicate X may have no second Si, so that the reaction there cuts no bridge between two Si. These reactions missed our thin check against measurements: the lowest energies of reaction were about 1.1 eV (530%) too low, the measured ones lay between our lowest and typical ones, and one of three orders was wrong. In small molecules all four functionals put such tops about 0.2 eV (15%) under CCSD(T)'s, so their agreement doesn't bound the error. A typical value is also unsure by about 0.2 eV (11 to 27%), from the choice of bonds. In films with a metal, a harder search moved values by up to 0.4 eV (about half their size), and a large molecule's typical ones by far more."], "members": [{"member": "Hf–O", "note": "M and X stay bonded. The path's own end is only 0.15 eV under its top, so the way on to the products' lowest form may pass higher.", "r²SCAN+rVV10": 0.72, "r²SCAN": 0.72, "rev-vdW-DF2": 0.72, "PBE0-D3(BJ)": 0.74}, {"member": "Si–O", "note": "Of the 6 bonds studied, the molecule splits at another bond first at 2. M and X stay bonded. The path's stretches weren't all joined by saddles' own descents, so it may have a further hump.", "r²SCAN+rVV10": 0.7, "r²SCAN": 0.71, "rev-vdW-DF2": 0.56, "PBE0-D3(BJ)": 0.83}], "agreement": {"margin": 0.1, "all methods": {"on_each_member's_sign": {"agree": 2, "disagree": 0}, "on_each_pair's_order": {"agree": 0, "disagree": 0, "too_close_to_tell": 1}}, "r²SCAN against r²SCAN+rVV10": {"on_each_member's_sign": {"agree": 2, "disagree": 0}, "on_each_pair's_order": {"agree": 0, "disagree": 0, "too_close_to_tell": 1}, "mean_difference": 0.005, "mean_absolute_difference_as_percent_of_the_mean_size": 0.7, "mean_absolute_difference_in_changes_between_members_as_percent_of_their_mean_size": null}, "rev-vdW-DF2 against r²SCAN+rVV10": {"on_each_member's_sign": {"agree": 2, "disagree": 0}, "on_each_pair's_order": {"agree": 0, "disagree": 0, "too_close_to_tell": 1}, "mean_difference": -0.07, "mean_absolute_difference_as_percent_of_the_mean_size": 9.9, "mean_absolute_difference_in_changes_between_members_as_percent_of_their_mean_size": null}, "PBE0-D3(BJ) against r²SCAN+rVV10": {"on_each_member's_sign": {"agree": 2, "disagree": 0}, "on_each_pair's_order": {"agree": 0, "disagree": 0, "too_close_to_tell": 1}, "mean_difference": 0.075, "mean_absolute_difference_as_percent_of_the_mean_size": 10.6, "mean_absolute_difference_in_changes_between_members_as_percent_of_their_mean_size": null}}}, {"quantity": "the lowest energy of reaction, in eV", "methods_and_checks": ["Plane-wave PAW DFT in VASP 6.6.1, at Γ, in periodic amorphous cells with no surface, which a learned potential quenched or annealed and DFT relaxed. The learned potential PET-MAD searched the bonds, and r²SCAN+rVV10 repeated a few. The other methods are single points at its structures. A molecule H–Y splits across a bond M–X, to give M–Y and X–H. It reacts, with no second one to help it, and energies have no zero-point term. A top is a path's highest saddle, and its barrier counts from the lowest minimum found before it, inside the film. A lowest value is among the few bonds that DFT repeated, and a typical one is a mean over about three near the potential's median. Energies over the free gas include the strain of making room in a cell of fixed volume, which a surface would spare, and which can outweigh the bonds' own energies in a dense film or for a large molecule. At a metal, Y usually ends among several cations, of which M is only one and needn't be the nearest, so a film's different bonds can give much the same products. In a silicate X may have no second Si, so that the reaction there cuts no bridge between two Si. These reactions missed our thin check against measurements: the lowest energies of reaction were about 1.1 eV (530%) too low, the measured ones lay between our lowest and typical ones, and one of three orders was wrong. In small molecules all four functionals put such tops about 0.2 eV (15%) under CCSD(T)'s, so their agreement doesn't bound the error. A typical value is also unsure by about 0.2 eV (11 to 27%), from the choice of bonds. In films with a metal, a harder search moved values by up to 0.4 eV (about half their size), and a large molecule's typical ones by far more."], "members": [{"member": "Hf–O", "note": "M and X stay bonded.", "r²SCAN+rVV10": -1.15, "r²SCAN": -0.73, "rev-vdW-DF2": -0.87, "PBE0-D3(BJ)": -1.23}, {"member": "Si–O", "note": "M and X stay bonded.", "r²SCAN+rVV10": -0.25, "r²SCAN": 0.15, "rev-vdW-DF2": -0.11, "PBE0-D3(BJ)": -0.4}], "agreement": {"margin": 0.1, "all methods": {"on_each_member's_sign": {"agree": 1, "disagree": 1}, "on_each_pair's_order": {"agree": 1, "disagree": 0}}, "r²SCAN against r²SCAN+rVV10": {"on_each_member's_sign": {"agree": 1, "disagree": 1}, "on_each_pair's_order": {"agree": 1, "disagree": 0}, "mean_difference": 0.41, "mean_absolute_difference_as_percent_of_the_mean_size": 58.6, "mean_absolute_difference_in_changes_between_members_as_percent_of_their_mean_size": 2.2}, "rev-vdW-DF2 against r²SCAN+rVV10": {"on_each_member's_sign": {"agree": 2, "disagree": 0}, "on_each_pair's_order": {"agree": 1, "disagree": 0}, "mean_difference": 0.21, "mean_absolute_difference_as_percent_of_the_mean_size": 30.0, "mean_absolute_difference_in_changes_between_members_as_percent_of_their_mean_size": 15.6}, "PBE0-D3(BJ) against r²SCAN+rVV10": {"on_each_member's_sign": {"agree": 2, "disagree": 0}, "on_each_pair's_order": {"agree": 1, "disagree": 0}, "mean_difference": -0.115, "mean_absolute_difference_as_percent_of_the_mean_size": 16.4, "mean_absolute_difference_in_changes_between_members_as_percent_of_their_mean_size": 7.8}}}, {"quantity": "a typical top over the free gas, in eV", "methods_and_checks": ["Plane-wave PAW DFT in VASP 6.6.1, at Γ, in periodic amorphous cells with no surface, which a learned potential quenched or annealed and DFT relaxed. The learned potential PET-MAD searched the bonds, and r²SCAN+rVV10 repeated a few. The other methods are single points at its structures. A molecule H–Y splits across a bond M–X, to give M–Y and X–H. It reacts, with no second one to help it, and energies have no zero-point term. A top is a path's highest saddle, and its barrier counts from the lowest minimum found before it, inside the film. A lowest value is among the few bonds that DFT repeated, and a typical one is a mean over about three near the potential's median. Energies over the free gas include the strain of making room in a cell of fixed volume, which a surface would spare, and which can outweigh the bonds' own energies in a dense film or for a large molecule. At a metal, Y usually ends among several cations, of which M is only one and needn't be the nearest, so a film's different bonds can give much the same products. In a silicate X may have no second Si, so that the reaction there cuts no bridge between two Si. These reactions missed our thin check against measurements: the lowest energies of reaction were about 1.1 eV (530%) too low, the measured ones lay between our lowest and typical ones, and one of three orders was wrong. In small molecules all four functionals put such tops about 0.2 eV (15%) under CCSD(T)'s, so their agreement doesn't bound the error. A typical value is also unsure by about 0.2 eV (11 to 27%), from the choice of bonds. In films with a metal, a harder search moved values by up to 0.4 eV (about half their size), and a large molecule's typical ones by far more."], "members": [{"member": "Hf–O", "note": "It's over 3 bonds. The potential found a path of this reaction's own at only 12 of 24 random bonds. M and X stay bonded at 3 of them. A doubt at one of them: With the gas taken from the path's start, the film relaxes to a form 0.23 eV over its first, so energies over the bare film may be too high by as much, and the barrier off by as much.", "r²SCAN+rVV10": 1.55, "r²SCAN": 1.98, "rev-vdW-DF2": 1.67, "PBE0-D3(BJ)": 1.49}, {"member": "Si–O", "note": "It's over 2 bonds. Of the 3 typical bonds studied, the molecule splits at another bond first at 1. A doubt at one of them: The path's own end is only 0.10 eV under its top, so the way on to the products' lowest form may pass higher.", "r²SCAN+rVV10": 2.25, "r²SCAN": 2.66, "rev-vdW-DF2": 2.24, "PBE0-D3(BJ)": 2.17}], "agreement": {"margin": 0.1, "all methods": {"on_each_member's_sign": {"agree": 2, "disagree": 0}, "on_each_pair's_order": {"agree": 1, "disagree": 0}}, "r²SCAN against r²SCAN+rVV10": {"on_each_member's_sign": {"agree": 2, "disagree": 0}, "on_each_pair's_order": {"agree": 1, "disagree": 0}, "mean_difference": 0.42, "mean_absolute_difference_as_percent_of_the_mean_size": 22.1, "mean_absolute_difference_in_changes_between_members_as_percent_of_their_mean_size": 2.9}, "rev-vdW-DF2 against r²SCAN+rVV10": {"on_each_member's_sign": {"agree": 2, "disagree": 0}, "on_each_pair's_order": {"agree": 1, "disagree": 0}, "mean_difference": 0.055, "mean_absolute_difference_as_percent_of_the_mean_size": 3.4, "mean_absolute_difference_in_changes_between_members_as_percent_of_their_mean_size": 18.6}, "PBE0-D3(BJ) against r²SCAN+rVV10": {"on_each_member's_sign": {"agree": 2, "disagree": 0}, "on_each_pair's_order": {"agree": 1, "disagree": 0}, "mean_difference": -0.07, "mean_absolute_difference_as_percent_of_the_mean_size": 3.7, "mean_absolute_difference_in_changes_between_members_as_percent_of_their_mean_size": 2.9}}}, {"quantity": "a typical energy of reaction, in eV", "methods_and_checks": ["Plane-wave PAW DFT in VASP 6.6.1, at Γ, in periodic amorphous cells with no surface, which a learned potential quenched or annealed and DFT relaxed. The learned potential PET-MAD searched the bonds, and r²SCAN+rVV10 repeated a few. The other methods are single points at its structures. A molecule H–Y splits across a bond M–X, to give M–Y and X–H. It reacts, with no second one to help it, and energies have no zero-point term. A top is a path's highest saddle, and its barrier counts from the lowest minimum found before it, inside the film. A lowest value is among the few bonds that DFT repeated, and a typical one is a mean over about three near the potential's median. Energies over the free gas include the strain of making room in a cell of fixed volume, which a surface would spare, and which can outweigh the bonds' own energies in a dense film or for a large molecule. At a metal, Y usually ends among several cations, of which M is only one and needn't be the nearest, so a film's different bonds can give much the same products. In a silicate X may have no second Si, so that the reaction there cuts no bridge between two Si. These reactions missed our thin check against measurements: the lowest energies of reaction were about 1.1 eV (530%) too low, the measured ones lay between our lowest and typical ones, and one of three orders was wrong. In small molecules all four functionals put such tops about 0.2 eV (15%) under CCSD(T)'s, so their agreement doesn't bound the error. A typical value is also unsure by about 0.2 eV (11 to 27%), from the choice of bonds. In films with a metal, a harder search moved values by up to 0.4 eV (about half their size), and a large molecule's typical ones by far more."], "members": [{"member": "Hf–O", "note": "It's over 3 bonds. The potential found a path of this reaction's own at only 12 of 24 random bonds. M and X stay bonded at 3 of them. A doubt at one of them: With the gas taken from the path's start, the film relaxes to a form 0.23 eV over its first, so energies over the bare film may be too high by as much, and the barrier off by as much.", "r²SCAN+rVV10": 0.78, "r²SCAN": 1.21, "rev-vdW-DF2": 0.93, "PBE0-D3(BJ)": 0.64}, {"member": "Si–O", "note": "It's over 3 bonds.", "r²SCAN+rVV10": 1.32, "r²SCAN": 1.74, "rev-vdW-DF2": 1.35, "PBE0-D3(BJ)": 1.24}], "agreement": {"margin": 0.1, "all methods": {"on_each_member's_sign": {"agree": 2, "disagree": 0}, "on_each_pair's_order": {"agree": 1, "disagree": 0}}, "r²SCAN against r²SCAN+rVV10": {"on_each_member's_sign": {"agree": 2, "disagree": 0}, "on_each_pair's_order": {"agree": 1, "disagree": 0}, "mean_difference": 0.425, "mean_absolute_difference_as_percent_of_the_mean_size": 40.5, "mean_absolute_difference_in_changes_between_members_as_percent_of_their_mean_size": 1.9}, "rev-vdW-DF2 against r²SCAN+rVV10": {"on_each_member's_sign": {"agree": 2, "disagree": 0}, "on_each_pair's_order": {"agree": 1, "disagree": 0}, "mean_difference": 0.09, "mean_absolute_difference_as_percent_of_the_mean_size": 8.6, "mean_absolute_difference_in_changes_between_members_as_percent_of_their_mean_size": 22.2}, "PBE0-D3(BJ) against r²SCAN+rVV10": {"on_each_member's_sign": {"agree": 2, "disagree": 0}, "on_each_pair's_order": {"agree": 1, "disagree": 0}, "mean_difference": -0.11, "mean_absolute_difference_as_percent_of_the_mean_size": 10.5, "mean_absolute_difference_in_changes_between_members_as_percent_of_their_mean_size": 11.1}}}]}